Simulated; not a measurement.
{"formula": "SrRh3P3", "space_group": "C2/m", "property": "plasma frequency and Fermi velocity", "method": {"name": "r²SCAN", "program": "The DFT code and BoltzTraP2 26.3.1", "known_error": "In our tests on 28 metals, its plasma frequencies missed the measured ones by 13% in the median and were mostly too high, most of all in the magnets Fe and FeSn, at 1.7 and 2.6 times the measured."}, "notes": ["BoltzTraP2 interpolated the bands from 216 irreducible k-points. The sums over the Fermi surface are at 300 K, without spin–orbit coupling. The plasma frequency is Drude's, unscreened. All electrons are taken to have one mean free path λ, which isn't calculated. Correlations that make electrons heavier are left out."], "structure": {"cell": {"a": 12.86, "b": 3.913, "c": 11.249, "beta": 114.39}, "sites": [["Sr", "4i", 0.1343, 0, 0.2002], ["Rh", "4i", 0.1875, 0, 0.9143], ["Rh", "4i", 0.1939, 0, 0.5379], ["Rh", "4i", 0.4395, 0, 0.2584], ["P", "4i", 0.1243, 0, 0.6888], ["P", "4i", 0.385, 0, 0.576], ["P", "4i", 0.3848, 0, 0.0337]], "relaxed_in": "r²SCAN", "starting_structure": "a calculated one from the Alexandria database"}, "values": {"plasma_frequency_eV": 2.85, "rms_fermi_velocity_1e5_m_per_s": 3.88, "resistivity_times_mean_free_path_1e-16_ohm_m2": 25.7, "lowest_plasma_frequency_eV": 2.01, "highest_plasma_frequency_eV": 3.87, "resistivity_times_mean_free_path_along_best_axis_1e-16_ohm_m2": 14.3, "resistivity_times_mean_free_path_along_worst_axis_1e-16_ohm_m2": 46.0}, "ground_state": {"method": "r²SCAN", "program": "dft", "energy_above_hull_meV_per_atom": 72, "magnetic_order": "none"}, "notes_on_the_results": {"notes": ["The plasma frequency is 3.87 eV along b, 2.30 at 2° from the normal to the bc plane and 2.01 at 2° from c, with a root mean square of 2.85. On their own k-mesh, these sums have 0.38 states per eV and atom at the Fermi level.", "The resistivity times λ is 14.3 × 10⁻¹⁶ Ω m² along b, 40.1 at 8° from [101] and 46.0 along [10−1], with a harmonic mean of 25.7."]}, "run_times": {"this_property": ["r²SCAN single point with band energies, 3 runs (14 atoms, 180 k-points): from 30 s (bands at 320 k-points) to 56 s (bands at 216 k-points) on 16 vCPUs (Intel Xeon), summing to 1.9 min.", "BoltzTraP2, band interpolation and Boltzmann transport, 2 runs (14 atoms, 7 bands): 4 s (82 irreducible k-points) and 4 s (216 irreducible k-points) on 4 vCPUs (AMD EPYC).", "Together these used 32 vCPU-minutes."]}}